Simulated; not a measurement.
{"material": "amorphous As₂₃Sn₁₂Te₆₅", "family": "selector and phase-change alloys", "design": {"base": "Te", "second": "As", "second_percent": 23, "third": "Sn", "third_percent": 12, "fourth": null, "fourth_percent": 0}, "nominal_atomic_percent": {"As": 23.0, "Sn": 12.0, "Te": 65.0}, "method": "One cell of this glass, which learned potentials quenched from the melt and DFT then relaxed. One cell's values scatter about the glass's. The melts were cooled under a load, which was chosen to bring six trial glasses near their measured densities. So fast a quench leaves more disorder than a real glass has, and the composition may really crystallise or unmix. VASP then calculated the cells in r²SCAN+rVV10 at one k-point, without spin. A cell counts as relaxed if no force is over 0.15 eV/Å. A learned potential proposes how the ions follow a strain or a field, and directions in which it slides are pinned. That can leave one cell's modulus a fifth too high. The moduli are Voigt's averages, an upper bound. Neighbours are counted within 0.4 Å of the sum of their covalent radii but not across four-membered rings, and their means are over the atoms. The mean bond length averages each kind of bond's median. The formation energy is from the elements' crystals and molecules, whose runs had their own cutoff and k-meshes, with no correction. The electrons' responses are plain r²SCAN's. The spectrum is of independent electrons on a finer mesh, with the empty bands raised by HSE06's shift. Tauc's line is fitted where α is 100,000 to 400,000 per cm. The index is at 1550 nm, from that spectrum alone. The index leaves out the defects' absorption, below the Tauc gap or under 0.25 eV in r²SCAN. A nearly gapless cell's index can be a fifth from the others'.", "check_against_measurements": {"summary": "Against measurements on chalcogenide films and glasses, this method's mean error, and its root-mean-square error in a change, were: density 3% low and 4% (32 cases, and 1 with no value); Young's modulus 14% low and 20% (32 cases); index 7% high and 11% (18 cases); dielectric constant κ 4% high and 24% (8 cases, and 2 with no value); Tauc gap 22% low and 29% (27 cases). Over amorphous materials of all sorts, they were 1% high and 2% for 50 bond lengths, and 1% high and 13% for 53 coordination numbers. Between like materials the Tauc gap did no better than predicting no change. There were too few cases to judge dielectric constant κ. No formation energy or thermal conductivity was compared.", "properties": {"density": {"bar": "met", "least_change_taken_as_resolved": "10%"}, "Young's modulus": {"bar": "missed, with an error in a change of 20%, against a bar of 13% and 44% for predicting no change", "least_change_taken_as_resolved": "22%"}, "refractive index": {"bar": "missed, with an error in a change of 11%, against a bar of 3.5% and 22% for predicting no change", "least_change_taken_as_resolved": "13%"}, "mean bond length": {"bar": "missed, with an error in a change of 2.7% among films, against a bar of 2% and 22% for predicting no change", "least_change_taken_as_resolved": "4%"}, "mean coordination number": {"bar": "missed, with an error in a change of 13% (15% among films), against a bar of 10% and 69% for predicting no change", "least_change_taken_as_resolved": "17%"}}, "failed": {"Tauc gap, between like materials": "an error in a change of 29%, against a bar of 9% and 24% for predicting no change"}}, "atoms_in_the_cell": {"As": 24, "Sn": 12, "Te": 67}, "density_g_per_cm3": 5.659, "youngs_modulus_gpa": 22.482, "mean_coordination": 2.602, "mean_bond_length_angstrom": 2.793, "formation_energy_ev_per_atom": 0.048, "bulk_modulus_gpa": 17.852, "shear_modulus_gpa": 8.713, "failures": [], "structure_from_the_learned_potential": {"cubic_cell_side_angstrom": 14.943, "positions_angstrom": {"As": [[9.171, 3.865, 2.682], [3.746, 10.956, 8.978], [1.727, 9.541, 9.276], [8.884, 0.919, 13.205], [13.112, 7.012, 13.021], [0.579, 5.253, 10.564], [3.721, 6.658, 7.219], [7.539, 4.198, 13.571], [9.472, 13.52, 7.203], [2.212, 0.516, 1.918], [9.773, 2.785, 4.803], [14.086, 3.997, 9.007], [2.418, 0.768, 6.211], [5.36, 9.065, 9.142], [5.23, 13.393, 6.681], [7.467, 13.923, 13.826], [7.132, 10.996, 6.053], [2.453, 4.548, 7.237], [8.42, 10.186, 14.505], [13.871, 7.819, 2.601], [10.637, 14.594, 11.995], [9.499, 11.58, 5.64], [7.218, 5.342, 0.819], [9.005, 7.704, 8.708]], "Sn": [[1.297, 4.402, 14.824], [13.417, 0.792, 7.067], [5.224, 12.174, 12.41], [7.009, 8.468, 3.153], [3.199, 14.558, 13.158], [0.26, 3.449, 2.958], [3.332, 6.881, 1.572], [5.695, 4.799, 4.481], [1.176, 10.256, 14.641], [10.65, 11.651, 10.752], [11.313, 5.396, 2.312], [11.189, 5.061, 11.04]], "Te": [[14.672, 12.673, 14.726], [1.404, 8.804, 6.75], [6.163, 7.684, 0.307], [3.63, 7.134, 9.948], [5.963, 5.214, 7.499], [6.0, 11.04, 0.159], [14.394, 0.631, 11.346], [3.604, 11.276, 6.391], [11.65, 1.04, 4.255], [11.906, 7.221, 4.323], [4.091, 13.838, 0.905], [9.38, 3.704, 7.641], [3.881, 4.821, 13.485], [0.748, 1.937, 8.773], [6.985, 0.216, 1.167], [11.815, 13.039, 8.372], [6.816, 14.306, 10.383], [3.718, 7.753, 12.94], [3.626, 14.599, 8.423], [10.653, 9.724, 8.393], [4.477, 7.467, 4.175], [10.834, 1.218, 9.88], [8.991, 12.672, 3.278], [11.9, 12.885, 2.969], [10.875, 6.055, 7.866], [9.382, 7.368, 11.553], [6.214, 11.364, 3.551], [7.389, 1.649, 4.689], [2.815, 9.806, 1.866], [0.837, 6.254, 3.571], [1.237, 1.394, 14.582], [11.804, 9.341, 13.128], [8.011, 12.162, 8.982], [0.027, 11.717, 8.926], [13.356, 3.242, 5.319], [2.685, 10.427, 12.278], [12.802, 10.935, 5.186], [7.517, 8.406, 6.177], [2.955, 3.698, 4.827], [5.341, 1.439, 12.428], [13.531, 9.039, 7.32], [9.63, 12.511, 14.427], [14.396, 4.032, 12.574], [10.165, 6.907, 0.225], [6.614, 9.884, 11.28], [4.1, 3.484, 11.009], [4.965, 2.401, 8.02], [8.417, 5.853, 4.239], [8.896, 3.231, 10.423], [10.178, 4.246, 13.795], [12.108, 10.869, 0.965], [13.516, 10.96, 11.567], [9.72, 9.418, 1.876], [7.36, 0.986, 7.455], [7.026, 5.864, 11.574], [1.103, 13.356, 11.073], [14.874, 5.423, 6.899], [4.288, 14.675, 4.604], [9.764, 0.982, 0.77], [5.224, 3.865, 1.754], [0.357, 13.633, 2.428], [12.644, 0.298, 13.576], [13.049, 3.706, 1.024], [14.927, 10.075, 3.584], [14.024, 7.456, 10.568], [0.23, 7.552, 14.531], [0.438, 14.074, 5.662]]}}, "structure_relaxed_by_dft": {"cubic_cell_side_angstrom": 15.116, "positions_angstrom": {"As": [[9.172, 3.979, 2.652], [3.692, 11.089, 9.161], [1.759, 9.523, 9.442], [8.94, 1.013, 13.439], [13.412, 7.09, 13.268], [0.603, 5.234, 10.758], [3.739, 6.704, 7.382], [7.577, 4.215, 13.638], [9.593, 13.786, 7.42], [2.345, 0.495, 1.895], [9.894, 2.911, 4.802], [14.308, 3.966, 9.18], [2.316, 0.737, 6.283], [5.371, 9.226, 9.233], [5.194, 13.505, 6.684], [7.546, 14.153, 14.088], [7.228, 11.224, 6.185], [2.477, 4.564, 7.401], [8.574, 10.425, 14.528], [14.019, 7.93, 2.516], [10.59, 14.748, 12.154], [9.622, 11.844, 5.815], [7.213, 5.388, 0.748], [9.274, 7.727, 8.841]], "Sn": [[1.31, 4.475, 14.962], [13.593, 0.829, 7.267], [5.331, 12.317, 12.589], [7.05, 8.736, 3.176], [3.146, 14.796, 13.2], [0.258, 3.496, 2.955], [3.195, 7.04, 1.757], [5.66, 5.114, 4.535], [1.404, 10.436, 14.84], [10.653, 11.826, 10.941], [11.359, 5.456, 2.207], [11.347, 4.988, 11.084]], "Te": [[15.097, 12.875, 14.98], [1.384, 8.825, 6.915], [6.227, 7.79, 0.21], [3.715, 7.204, 10.037], [6.065, 5.334, 7.494], [6.145, 11.139, 0.119], [14.42, 0.454, 11.455], [3.534, 11.413, 6.56], [11.711, 1.097, 4.22], [11.97, 7.403, 4.131], [4.16, 14.043, 0.751], [9.424, 3.727, 7.721], [3.881, 4.835, 13.561], [0.75, 1.87, 8.942], [7.07, 0.335, 1.191], [11.89, 13.239, 8.63], [6.651, 14.474, 10.395], [3.96, 7.738, 13.248], [3.72, 14.885, 8.449], [10.831, 9.848, 8.618], [4.545, 7.755, 4.263], [10.954, 1.218, 10.066], [9.193, 12.75, 3.371], [12.127, 12.814, 3.12], [11.066, 6.01, 7.943], [9.545, 7.384, 11.524], [6.344, 11.651, 3.717], [7.581, 1.678, 4.807], [2.899, 10.008, 1.988], [0.756, 6.35, 3.619], [1.226, 1.417, 14.773], [12.011, 9.336, 13.056], [8.146, 12.345, 9.157], [15.02, 11.546, 9.064], [13.496, 3.112, 5.279], [2.882, 10.543, 12.469], [12.867, 10.829, 5.333], [7.961, 8.685, 5.953], [3.003, 3.874, 4.91], [5.356, 1.478, 12.385], [13.685, 9.02, 7.609], [9.722, 12.791, 14.733], [14.565, 4.035, 12.773], [10.274, 6.985, 0.072], [6.714, 9.996, 11.335], [4.32, 3.619, 10.967], [5.039, 2.457, 8.042], [8.421, 5.948, 4.256], [8.992, 3.253, 10.492], [10.23, 4.31, 13.847], [12.257, 10.973, 0.995], [13.744, 11.125, 11.733], [9.874, 9.517, 1.66], [7.481, 1.03, 7.585], [7.143, 5.91, 11.629], [1.001, 13.37, 11.165], [15.088, 5.348, 7.068], [4.205, 14.862, 4.658], [9.866, 1.089, 0.819], [5.221, 4.047, 1.869], [0.496, 13.771, 2.473], [12.684, 0.104, 13.671], [13.187, 3.734, 1.047], [15.029, 10.103, 3.747], [14.106, 7.375, 10.722], [0.468, 7.691, 14.639], [0.37, 14.127, 5.988]]}}, "run_times": ["melt and quench on a learned NEP in LAMMPS, and an anneal on PET-MAD-S 1.6, 6 runs (97 to 103 atoms): 1,506 to 1,629 s each on 4 vCPUs (AMD EPYC).", "r²SCAN+rVV10 relaxation in VASP, 6 runs (97 to 103 atoms): 502 to 2,234 s each on 16 vCPUs (AMD EPYC, Intel Xeon).", "a step, with no result, 4 runs: 107 to 157 s each on 16 vCPUs (AMD EPYC).", "r²SCAN+rVV10 elastic constants in VASP, 6 runs (97 to 103 atoms): 907 to 2,640 s each on 16 vCPUs (AMD EPYC, Intel Xeon).", "HSE06 levels in VASP, 4 runs (97 to 103 atoms): 201 to 282 s each on 16 vCPUs (AMD EPYC, Intel Xeon).", "r²SCAN optical spectrum in VASP, 4 runs (97 to 103 atoms): 488 to 1,106 s each on 16 vCPUs (AMD EPYC, Intel Xeon)."]}